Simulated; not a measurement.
{"formula": "Lu2(SO4)3", "space_group": "R-3c", "property": "relaxed structure and formation energy", "method": {"name": "r²SCAN", "program": "dft", "known_error": "On oxides and halides in our tests, it missed measured formation enthalpies by 0.07 eV per atom and volumes by 1% on average. Its competing phases and elements may have used any of our builds. Put on one zero, their energies agreed within 0.13 meV per atom in nine of ten, but about one magnetic run in fifty ended in another state."}, "notes": ["A learned potential took the relaxation's first steps, and DFT finished it. No distortion of lower symmetry was looked for, except any that an order of spins or orbitals brings, so the crystal may be unstable against one.", "The hull is built from a list of measured and predicted phases of these elements, in the same method. Most of those were relaxed by a learned potential and then loosely by DFT, which in a few left the potential's cell as it was.", "A label such as O1 counts that element's sites, in the structure's order.", "The relaxed crystal is itself among the listed phases, one from the Materials Project.", "The gap in r²SCAN is typically 20 to 30% too narrow, by our tests."], "values": {"formation_energy_eV_per_atom": -2.295, "energy_above_hull_meV_per_atom": 0, "cohesive_energy_eV_per_atom": 5.33, "band_gap_eV": 6.67, "gap_is_direct": true, "least_direct_gap_eV": 6.67, "density_g_per_cm3": 3.81, "volume_Å3_per_atom": 16.37, "magnetic_order": "none", "dimensions_of_bonding": 3, "is_polar": false, "nearest_neighbours_Å": {"S–O": 1.47, "Lu–O": 2.18}, "neighbours": {"Lu": "6 O (3 at 2.18 and 3 at 2.19 Å) [LuO₆ octahedron]", "S": "4 O at 1.47 Å", "O1": "1 S at 1.47 Å and 1 Lu at 2.19 Å", "O2": "1 S at 1.47 Å and 1 Lu at 2.18 Å"}, "lowest_mixture_of_other_formulas": [{"formula": "Lu2O2(SO4)", "space_group": "C2/c", "share_of_atoms": 0.529, "formation_energy_eV_per_atom": -2.886, "structure_is_by_analogy": true}, {"formula": "SO3", "space_group": "P2_1/c", "share_of_atoms": 0.471, "formation_energy_eV_per_atom": -1.117, "structure_is_from": "the Materials Project"}], "energy_above_that_mixture_meV_per_atom": -241}, "structure": {"cell": {"a": 9.074, "c": 23.416}, "sites": [["Lu", "12c", 0, 0, 0.1438], ["S", "18e", 0.2855, 0, 0.25], ["O", "36f", 0.0283, 0.2071, 0.1993], ["O", "36f", 0.0296, 0.2122, 0.9081]], "relaxed_in": "r²SCAN", "before_relaxation": {"source": "a calculated one from the Materials Project", "space_group": "R-3c", "cell": {"a": 8.994, "c": 23.144}, "sites": [["Lu", "12c", 0, 0, 0.1438], ["S", "18e", 0.2866, 0, 0.25], ["O", "36f", 0.0275, 0.207, 0.1989], ["O", "36f", 0.0285, 0.2104, 0.9083]]}}, "notes_on_the_results": {"notes": ["Through its 6 O, Lu shares corners with 6 S. Through its 4 O, S shares corners with 4 Lu.", "The formation energy is relative to hcp Lu (ferromagnetic in r²SCAN, unlike the real metal; the moments lower that metal by about 25 meV per Lu atom), orthorhombic S₈ and O₂ molecules.", "An estimate puts this formula's other structure higher. It rests on a stored DFT result in the DFT code's r²SCAN+rVV10, shifted by a fit to the scale of the DFT code's r²SCAN. Only the shift depends on a structure that a learned potential relaxed. The nearest is in space group C2/c, and is estimated to lie about 25 meV per atom higher.", "No moments survive from a start with parallel spins.", "The band gap is direct, at Γ."]}, "run_times": {"relaxation_and_ground_state": ["The learned potential PET-MAD, first guess at the structure, which DFT may not use (34 atoms): 22 s on 4 vCPUs (AMD EPYC).", "r²SCAN single point (34 atoms, 16 k-points, spin-polarised): 31 s on 4 vCPUs (Intel Xeon).", "r²SCAN single point (34 atoms, 4×4×4 k-mesh): 13 s on 16 vCPUs (Intel Xeon).", "r²SCAN relaxation (34 atoms, 16 k-points, 8 steps): 34 s on 16 vCPUs (Intel Xeon).", "r²SCAN single point with band energies (34 atoms, 16 k-points, bands at 28 k-points): 33 s on 16 vCPUs (Intel Xeon).", "r²SCAN single point with band energies (34 atoms, 16 k-points, bands at 3 k-points): 24 s on 4 vCPUs (Intel Xeon).", "Together these used 26 vCPU-minutes."]}}